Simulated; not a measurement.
{"formula": "C13H8BrNO3S", "space_group": "P-1", "property": "band gap", "method": {"name": "HSE06, without phonons or spin–orbit coupling, but for the values that name the coupling", "program": "dft", "known_error": ""}, "notes": ["Coordinates of k are in the reciprocal axes of the conventional cell."], "values": {"band_gap_eV": 2.59, "gap_type": "indirect", "valence_top_at": "zone-boundary point k = (0.5, 0.5, 0.5)", "conduction_bottom_at": "zone-boundary point k = (0.5, 0, 0)", "least_direct_gap_eV": 2.62, "least_direct_gap_at": "zone-boundary point k = (0.5, 0, 0)", "band_gap_with_spin_orbit_eV": 2.59}, "structure": {"cell": {"a": 4.703, "b": 10.355, "c": 12.59, "alpha": 82.96, "beta": 82.27, "gamma": 82.65}, "sites": [["C", "2i", 0.0154, 0.0043, 0.2846], ["C", "2i", 0.0303, 0.5381, 0.6875], ["C", "2i", 0.0509, 0.6101, 0.1499], ["C", "2i", 0.048, 0.0125, 0.8155], ["C", "2i", 0.0828, 0.4964, 0.7944], ["C", "2i", 0.1461, 0.5256, 0.3626], ["C", "2i", 0.1991, 0.1029, 0.2795], ["C", "2i", 0.2289, 0.6746, 0.1992], ["C", "2i", 0.2689, 0.6327, 0.3059], ["C", "2i", 0.267, 0.561, 0.8496], ["C", "2i", 0.2745, 0.1616, 0.176], ["C", "2i", 0.3876, 0.6707, 0.8095], ["C", "2i", 0.4333, 0.2709, 0.127], ["H", "2i", 0.0119, 0.6425, 0.0674], ["H", "2i", 0.0672, 0.0504, 0.6415], ["H", "2i", 0.1299, 0.6199, 0.6424], ["H", "2i", 0.1825, 0.0814, 0.8346], ["H", "2i", 0.1944, 0.4926, 0.4437], ["H", "2i", 0.3357, 0.7552, 0.1561], ["H", "2i", 0.31, 0.5155, 0.9292], ["H", "2i", 0.3541, 0.7194, 0.7304], ["O", "2i", 0.4133, 0.3108, 0.0313], ["O", "2i", 0.4294, 0.2091, 0.6906], ["O", "2i", 0.4565, 0.6698, 0.4579], ["N", "2i", 0.4445, 0.7022, 0.3611], ["S", "2i", 0.1127, 0.0904, 0.0853], ["Br", "2i", 0.3072, 0.1474, 0.4078]], "relaxed_in": "r²SCAN+rVV10", "starting_structure": "a measured one from the Crystallography Open Database"}, "ground_state": {"method": "r²SCAN+rVV10", "program": "dft", "energy_above_hull_meV_per_atom": 414, "band_gap_eV": 1.92, "magnetic_order": "none"}, "notes_on_the_results": {"notes": ["Spin–orbit coupling doesn't change the gap in r²SCAN on this structure, and so is taken not to change HSE06's.", "The remaining notes are on the crystal's structure and ground state.", "Its volume ends 8% smaller than in the measured structure from which it began. The calculation leaves out thermal and zero-point expansion."]}, "run_times": {"this_property": ["HSE06 single point with band energies (54 atoms, 20 k-points, bands at 7 k-points): 48 s on 32 vCPUs (Intel Xeon).", "r²SCAN single point, 2 runs (54 atoms): 4 s (20 k-points) and 16 s (80 k-points) on 16 vCPUs (AMD EPYC).", "r²SCAN single point with band energies, 2 runs (54 atoms, 20 k-points): 13 s (bands at 76 k-points) and 17 s (bands at 15 k-points) on 16 vCPUs.", "r²SCAN+SOC single point with band energies (54 atoms, 20 k-points, with a search for the band edges over many further k-points): 19 s on 16 vCPUs (AMD EPYC).", "Together these used 44 vCPU-minutes.", "Of these, the runs added for a study of the band edges with spin–orbit coupling (methods run: r²SCAN, r²SCAN+SOC) used 18 vCPU-minutes.", "A calculation may also rest on runs that weren't added for it."]}}